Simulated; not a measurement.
{"formula": "Na2Zn(OH)4", "space_group": "P2_1/c", "property": "phonon spectrum", "method": {"name": "harmonic phonons by finite displacements in r²SCAN", "program": "The DFT code for the forces and phonopy 4.13 for the interpolation, with our own scripts for the force constants and sums", "known_error": "In our tests of r²SCAN on insulators without moments, the highest optical frequency at Γ, without any longitudinal shift, was typically 1.3% from the measured one (91 crystals) and the entropy at 298 K 1.2% (62), with nine in ten within about 6 and 4%, but one soft polar mode was 30% too low."}, "notes": ["The force constants are from frozen waves at 8 distinct wavevectors, on a superlattice that is at least 12 Å across.", "The LO–TO splitting is from Born charges and ε∞ found by perturbation theory with r²SCAN.", "The optical frequencies at Γ are without the shift of the longitudinal modes.", "The sums over the modes are given whether or not the crystal survives to each temperature, and leave out anharmonicity and thermal expansion.", "An instability between the calculated wavevectors could be missed, as could a weak one to a uniform strain.", "The Debye temperature is that of a Debye spectrum with the same mean frequency, and can lie far from the usual one, which rests on the sound waves.", "The dispersion's lines are in the reciprocal axes of the conventional cell, and run from Γ up to the wave that doubles the primitive cell. A point with * is interpolated, which is least sure for the lowest branches, and can make a real mode imaginary. At ζ = 0 the longitudinal modes have their shift for that direction. Only the lowest and the highest modes are listed, and … stands for the rest.", "Wavevectors q are in the reciprocal axes of the conventional cell.", "The remaining notes are on the crystal's structure and ground state.", "The gap in r²SCAN is typically 20 to 30% too narrow, by our tests."], "caution": "The crystal's structure or ground state is in some doubt; see the notes after the results.", "structure": {"cell": {"a": 7.775, "b": 6.411, "c": 10.917, "beta": 129.75}, "sites": [["Na", "4e", 0.0084, 0.0607, 0.2825], ["Na", "4e", 0.4852, 0.75, 0.9932], ["Zn", "4e", 0.1845, 0.246, 0.6319], ["O", "4e", 0.1291, 0.7338, 0.9456], ["O", "4e", 0.182, 0.174, 0.9603], ["O", "4e", 0.3283, 0.0228, 0.2895], ["O", "4e", 0.3259, -0.0076, 0.7593], ["H", "4e", 0.2092, 0.6724, 0.0503], ["H", "4e", 0.1827, 0.0233, 0.973], ["H", "4e", 0.2673, 0.602, 0.7253], ["H", "4e", 0.4526, 0.5283, 0.2628]], "relaxed_in": "r²SCAN", "starting_structure": "a measured one from the Crystallography Open Database"}, "values": {"has_imaginary_modes": false, "highest_frequency_cm-1": 3755, "optical_frequencies_at_gamma_cm-1": [76, 77, 84, 86, 97, 98, 100, 104, 106, 110, 111, 114, 118, 122, 122, 129, 134, 137, 137, 137, 144, 144, 150, 153, 164, 168, 174, 175, 177, 178, 180, 188, 190, 194, 196, 198, 205, 209, 213, 215, 219, 229, 237, 238, 239, 244, 246, 247, 252, 255, 255, 261, 263, 271, 278, 278, 281, 285, 289, 293, 302, 319, 322, 340, 349, 391, 396, 403, 408, 415, 415, 423, 427, 463, 463, 463, 466, 482, 486, 488, 502, 506, 514, 521, 539, 646, 649, 652, 657, 671, 683, 707, 711, 763, 770, 793, 804, 833, 840, 846, 851, 875, 884, 887, 894, 901, 904, 939, 954, 1136, 1140, 1142, 1142, 3491, 3494, 3497, 3499, 3626, 3628, 3630, 3633, 3652, 3656, 3657, 3659, 3750, 3751, 3751, 3751], "highest_longitudinal_frequency_at_gamma_cm-1": 3755, "frequencies_at_zone_boundary_cm-1": {"q = (0, 0, 1/2)": [46, 46, 55, 55, 77, 77, 86, 86, 92, 92, 106, 106, 115, 115, 118, 118, 128, 128, 131, 131, 142, 142, 144, 144, 148, 148, 155, 155, 165, 165, 175, 175, 180, 180, 192, 192, 198, 198, 204, 204, 212, 212, 216, 216, 228, 228, 237, 237, 245, 245, 252, 252, 261, 261, 269, 269, 272, 272, 281, 281, 285, 285, 313, 313, 326, 326, 345, 345, 392, 392, 408, 408, 417, 417, 427, 427, 460, 460, 472, 472, 487, 487, 504, 504, 507, 507, 529, 529, 650, 650, 659, 659, 676, 676, 717, 717, 763, 763, 802, 802, 838, 838, 853, 853, 879, 879, 890, 890, 906, 906, 947, 947, 1140, 1140, 1142, 1142, 3492, 3492, 3499, 3499, 3627, 3627, 3634, 3634, 3653, 3653, 3662, 3662, 3750, 3750, 3751, 3751], "q = (1/2, 0, 1/2)": [51, 51, 54, 54, 86, 86, 92, 92, 99, 99, 107, 107, 114, 114, 116, 116, 124, 124, 129, 129, 133, 133, 146, 146, 151, 151, 161, 161, 166, 166, 173, 173, 179, 179, 183, 183, 193, 193, 204, 204, 211, 211, 215, 215, 229, 229, 234, 234, 247, 247, 253, 253, 260, 260, 268, 268, 274, 274, 277, 277, 296, 296, 312, 312, 322, 322, 344, 344, 393, 393, 410, 410, 415, 415, 429, 429, 461, 461, 468, 468, 487, 487, 490, 490, 516, 516, 556, 556, 645, 645, 657, 657, 676, 676, 711, 711, 768, 768, 799, 799, 838, 838, 848, 848, 880, 880, 890, 890, 912, 912, 947, 947, 1136, 1136, 1143, 1143, 3492, 3492, 3498, 3498, 3627, 3627, 3634, 3634, 3653, 3653, 3662, 3662, 3750, 3750, 3751, 3751], "q = (1/2, 0, 0)": [53, 63, 68, 73, 75, 80, 83, 86, 88, 103, 104, 110, 112, 117, 118, 121, 123, 125, 129, 132, 135, 138, 141, 144, 146, 160, 163, 165, 166, 169, 171, 177, 179, 180, 181, 186, 186, 189, 195, 202, 207, 208, 213, 222, 225, 228, 234, 238, 242, 244, 249, 259, 262, 268, 268, 270, 275, 276, 279, 283, 283, 290, 301, 320, 327, 330, 339, 348, 391, 393, 407, 413, 417, 418, 423, 438, 457, 464, 466, 467, 483, 487, 489, 491, 516, 518, 535, 556, 647, 654, 654, 659, 672, 683, 711, 714, 758, 782, 788, 806, 834, 839, 846, 851, 877, 884, 887, 894, 897, 922, 940, 953, 1136, 1140, 1141, 1144, 3492, 3493, 3497, 3499, 3627, 3627, 3629, 3639, 3652, 3655, 3656, 3666, 3750, 3750, 3750, 3751], "q = (0, 1/2, 0)": [59, 59, 68, 68, 75, 75, 81, 81, 92, 92, 97, 97, 115, 115, 130, 130, 133, 133, 135, 135, 140, 140, 146, 146, 153, 153, 159, 159, 170, 170, 174, 174, 185, 185, 193, 193, 202, 202, 205, 205, 210, 210, 224, 224, 228, 228, 239, 239, 244, 244, 248, 248, 253, 253, 266, 266, 271, 271, 283, 283, 284, 284, 292, 292, 329, 329, 343, 343, 394, 394, 399, 399, 433, 433, 437, 437, 458, 458, 466, 466, 483, 483, 497, 497, 514, 514, 525, 525, 655, 655, 656, 656, 688, 688, 695, 695, 767, 767, 800, 800, 839, 839, 848, 848, 884, 884, 900, 900, 918, 918, 923, 923, 1136, 1136, 1140, 1140, 3494, 3494, 3511, 3511, 3628, 3628, 3630, 3630, 3654, 3654, 3657, 3657, 3751, 3751, 3753, 3753], "q = (0, 1/2, 1/2)": [60, 60, 60, 60, 75, 75, 84, 84, 101, 101, 103, 103, 114, 114, 122, 122, 132, 132, 135, 135, 140, 140, 140, 140, 145, 145, 159, 159, 172, 172, 177, 177, 188, 188, 193, 193, 204, 204, 208, 208, 216, 216, 217, 217, 228, 228, 241, 241, 244, 244, 247, 247, 259, 259, 263, 263, 275, 275, 279, 279, 287, 287, 288, 288, 328, 328, 340, 340, 395, 395, 397, 397, 428, 428, 443, 443, 457, 457, 464, 464, 492, 492, 492, 492, 516, 516, 517, 517, 658, 658, 660, 660, 685, 685, 697, 697, 763, 763, 799, 799, 841, 841, 849, 849, 886, 886, 898, 898, 917, 917, 922, 922, 1139, 1139, 1139, 1139, 3494, 3494, 3509, 3509, 3629, 3629, 3630, 3630, 3653, 3653, 3659, 3659, 3751, 3751, 3753, 3753], "q = (1/2, 1/2, 0)": [66, 66, 72, 72, 87, 87, 90, 90, 105, 105, 106, 106, 111, 111, 114, 114, 126, 126, 132, 132, 140, 140, 147, 147, 152, 152, 157, 157, 172, 172, 172, 172, 178, 178, 192, 192, 196, 196, 210, 210, 212, 212, 222, 222, 226, 226, 232, 232, 242, 242, 248, 248, 259, 259, 270, 270, 273, 273, 277, 277, 287, 287, 299, 299, 330, 330, 334, 334, 395, 395, 398, 398, 428, 428, 443, 443, 458, 458, 463, 463, 485, 485, 488, 488, 522, 522, 528, 528, 654, 654, 663, 663, 684, 684, 698, 698, 765, 765, 799, 799, 837, 837, 852, 852, 885, 885, 901, 901, 915, 915, 925, 925, 1136, 1136, 1141, 1141, 3496, 3496, 3506, 3506, 3628, 3628, 3632, 3632, 3652, 3652, 3659, 3659, 3751, 3751, 3753, 3753], "q = (1/2, 1/2, 1/2)": [67, 67, 69, 69, 84, 84, 84, 84, 104, 104, 106, 106, 113, 113, 114, 114, 134, 134, 140, 140, 143, 143, 144, 144, 152, 152, 159, 159, 167, 167, 170, 170, 179, 179, 189, 189, 200, 200, 201, 201, 214, 214, 223, 223, 226, 226, 235, 235, 243, 243, 245, 245, 254, 254, 270, 270, 274, 274, 276, 276, 287, 287, 298, 298, 334, 334, 335, 335, 396, 396, 397, 397, 432, 432, 439, 439, 459, 459, 463, 463, 485, 485, 488, 488, 525, 525, 532, 532, 653, 653, 658, 658, 684, 684, 697, 697, 766, 766, 799, 799, 843, 843, 845, 845, 887, 887, 898, 898, 922, 922, 923, 923, 1135, 1135, 1141, 1141, 3496, 3496, 3506, 3506, 3629, 3629, 3630, 3630, 3653, 3653, 3658, 3658, 3751, 3751, 3752, 3752]}, "dispersion_cm-1": {"(ζ, 0, 0)": {"ζ = 0": [0, 0, 0, 76, 77, 84, 87, 97, 98, 100, 104, 106, 111, 112, 118, 120, 122, "…", 3659, 3750, 3751, 3751, 3751], "ζ = 1/4*": [34, 34, 59, 75, 78, 83, 84, 89, 96, 96, 104, 108, 110, 114, 120, "…", 3663, 3750, 3751, 3751, 3751], "ζ = 1/2": [53, 63, 68, 73, 75, 80, 83, 86, 88, 103, 104, 110, 112, 117, 118, "…", 3666, 3750, 3750, 3750, 3751]}, "(0, ζ, 0)": {"ζ = 0": [0, 0, 0, 76, 77, 84, 86, 97, 98, 100, 104, 108, 110, 111, 114, 122, 122, "…", 3659, 3750, 3751, 3751, 3755], "ζ = 1/4*": [31, 37, 51, 74, 75, 82, 86, 89, 95, 98, 100, 102, 111, 116, 119, "…", 3658, 3750, 3751, 3752, 3754], "ζ = 1/2": [59, 59, 68, 68, 75, 75, 81, 81, 92, 92, 97, 97, 115, 115, 130, 130, 133, 133, 135, 135, 140, 140, 146, 146, 153, 153, 159, 159, 170, 170, "…", 3630, 3630, 3654, 3654, 3657, 3657, 3751, 3751, 3753, 3753]}, "(0, 0, ζ)": {"ζ = 0": [0, 0, 0, 76, 77, 84, 87, 97, 98, 100, 104, 106, 111, 113, 118, 122, 122, "…", 3664, 3750, 3751, 3751, 3752], "ζ = 1/4*": [23, 28, 45, 67, 76, 76, 87, 92, 96, 102, 102, 109, 110, 117, 118, 119, "…", 3663, 3750, 3751, 3751, 3751], "ζ = 1/2": [46, 46, 55, 55, 77, 77, 86, 86, 92, 92, 106, 106, 115, 115, 118, 118, 128, 128, 131, 131, 142, 142, 144, 144, 148, 148, 155, 155, 165, 165, "…", 3634, 3634, 3653, 3653, 3662, 3662, 3750, 3750, 3751, 3751]}}, "density_of_states": {"bin_width_cm-1": 200, "percent_of_modes": [29, 25, 13, 8, 10, 3, 0, 0, 0, 0, 0, 0, 0, 0, 0, 0, 0, 3, 9]}, "mean_frequency_cm-1": 787, "mean_frequency_by_element_cm-1": {"Na": 192, "Zn": 177, "O": 362, "H": 1662}, "debye_temperature_of_the_mean_frequency_K": 1510, "widest_gap_cm-1": 2343, "branch_groups": [{"branches": 68, "range_cm-1": [0, 354], "kinetic_energy_percent": {"O": 47, "Na": 35, "Zn": 15}}, {"branches": 8, "range_cm-1": [391, 444], "kinetic_energy_percent": {"O": 80, "Zn": 14}}, {"branches": 4, "range_cm-1": [457, 473], "kinetic_energy_percent": {"O": 81, "Zn": 10}}, {"branches": 8, "range_cm-1": [482, 558], "kinetic_energy_percent": {"O": 50, "H": 43}}, {"branches": 8, "range_cm-1": [645, 730], "kinetic_energy_percent": {"H": 95}}, {"branches": 2, "range_cm-1": [758, 782], "kinetic_energy_percent": {"H": 95}}, {"branches": 2, "range_cm-1": [788, 806], "kinetic_energy_percent": {"H": 95}}, {"branches": 4, "range_cm-1": [833, 856], "kinetic_energy_percent": {"H": 95}}, {"branches": 8, "range_cm-1": [875, 954], "kinetic_energy_percent": {"H": 94}}, {"branches": 4, "range_cm-1": [1135, 1148], "kinetic_energy_percent": {"H": 97}}, {"branches": 4, "range_cm-1": [3491, 3518], "kinetic_energy_percent": {"H": 94}}, {"branches": 4, "range_cm-1": [3626, 3641], "kinetic_energy_percent": {"H": 94}}, {"branches": 4, "range_cm-1": [3652, 3667], "kinetic_energy_percent": {"H": 94}}, {"branches": 4, "range_cm-1": [3750, 3755], "kinetic_energy_percent": {"H": 94}}], "zero_point_energy_meV_per_atom": 146.4, "vibrational_free_energy_meV_per_atom": {"50 K": 146, "100 K": 145, "200 K": 136, "298 K": 120, "600 K": 43, "1000 K": -107}, "vibrational_entropy_J_per_K_mol_atoms": {"50 K": 1.3, "100 K": 4.9, "200 K": 12.0, "298 K": 17.9, "600 K": 30.5, "1000 K": 41.1}, "isochoric_heat_capacity_J_per_K_mol_atoms": {"50 K": 3.0, "100 K": 7.6, "200 K": 13.1, "298 K": 16.0, "600 K": 19.8, "1000 K": 21.5}, "isochoric_specific_heat_at_298_K_J_per_g_K": 0.984, "mean_on_site_force_constant_N_per_m": {"Na": 59, "Zn": 200, "O": 351, "H": 272}, "rms_displacement_along_one_axis_at_298_K_Å": {"Na": 0.129, "Zn": 0.114, "O": 0.128, "H": 0.181}, "rms_displacement_along_one_axis_at_0_K_Å": {"Na": 0.068, "Zn": 0.048, "O": 0.07, "H": 0.141}, "rms_displacement_by_axis_at_298_K_Å": {"Na": {"a": 0.127, "b": 0.129, "c": 0.133}, "Zn": {"a": 0.11, "b": 0.119, "c": 0.107}, "O": {"a": 0.126, "b": 0.127, "c": 0.128}, "H": {"a": 0.196, "b": 0.168, "c": 0.182}}}, "ground_state": {"method": "r²SCAN", "program": "dft", "energy_above_hull_meV_per_atom": 0, "magnetic_order": "none"}, "notes_on_the_results": {"notes": ["The zone's boundary is listed only where a wave doubles the cell. The softest mode there has 41% of its kinetic energy on Zn, 35% on O and 22% on Na, and moves the atoms mostly along a.", "The remaining notes are on the crystal's structure and ground state.", "Its volume ends 5% smaller than in the measured structure from which it began, which is beyond the usual error."]}, "run_times": {"this_property": ["r²SCAN single point, 299 runs: from 8 s (44 atoms, 32 k-points) to 68 s (88 atoms, 16 k-points) on 16 vCPUs, summing to 2.1 h.", "r²SCAN DFPT permittivity and Born charges with their ground state (44 atoms, 24 k-points, further k-points of its own for the field's response): 32 s on 16 vCPUs (Intel Xeon).", "phonopy, phonon spectrum and thermal properties from given force constants (44 atoms): 21 s on 4 vCPUs (AMD EPYC).", "phonopy, phonon density of states from given force constants (44 atoms): 7 s on 4 vCPUs (AMD EPYC).", "phonopy, phonon dispersion from given force constants (44 atoms): 2 s on 4 vCPUs (AMD EPYC).", "Together these used 34 vCPU-hours."]}}